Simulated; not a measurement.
{"formula": "Gd(C2O4)Cl·3H2O", "space_group": "P2_1/c", "property": "magnetic ground state among collinear orders", "method": {"name": "r²SCAN+rVV10", "program": "dft", "known_error": "On compounds whose moments are Gd's in our tests, it told rightly whether a magnet has a net moment or is an antiferromagnet in 74 of 88, and gave a net moment to 14 of the 68 antiferromagnets. Its competing phases and elements may have used any of our builds. Put on one zero, their energies agreed within 0.13 meV per atom in nine of ten, but about one magnetic run in fifty ended in another state."}, "notes": ["The moments are spins alone, and a site's is that within a sphere whose radius is about 0.4 of its atom's shortest bond.", "The gap in r²SCAN+rVV10 is typically 20 to 30% too narrow, by our tests."], "caution": "Some of these results are doubtful; see the notes after them.", "structure": {"cell": {"a": 5.807, "b": 15.25, "c": 8.805, "beta": 114.96}, "sites": [["Gd", "4e", 0.193, 0.1072, 0.1726], ["H", "4e", 0.0412, 0.6139, 0.7016], ["H", "4e", 0.1141, 0.6307, 0.1141], ["H", "4e", 0.1607, 0.1646, 0.5013], ["H", "4e", 0.1882, 0.179, 0.8398], ["H", "4e", 0.2354, 0.7343, 0.3542], ["H", "4e", 0.2477, 0.7248, 0.5319], ["C", "4e", 0.3907, 0.5314, 0.4514], ["C", "4e", 0.4081, 0.5391, 0.964], ["O", "4e", 0.0595, 0.1332, 0.3976], ["O", "4e", 0.0799, 0.152, 0.8863], ["O", "4e", 0.1315, 0.721, 0.4134], ["O", "4e", 0.1973, 0.5256, 0.4811], ["O", "4e", 0.2416, 0.5306, 0.8159], ["O", "4e", 0.4195, 0.5825, 0.3506], ["O", "4e", 0.4381, 0.6039, 0.0567], ["Cl", "4e", 0.4386, 0.2267, 0.7244]], "relaxed_in": "r²SCAN+rVV10", "starting_structure": "a calculated one from the Materials Project"}, "values": {"magnetic_order": "ferromagnetic", "kind_of_order_is_decided_in_this_method": false, "net_moment_μB_per_formula_unit": 7.0, "magnetisation_T": 0.46, "site_moments_μB": {"Gd": 6.9}, "list_of_orders": [{"order": "spins opposed in none of the Gd–Gd pairs at 4.38 Å, all at 5.81 Å and none at 6.19 Å", "energy_meV_per_magnetic_atom": -0.1}, {"order": "spins opposed in none of the Gd–Gd pairs at 4.38 Å, all at 5.81 Å and all at 6.19 Å", "energy_meV_per_magnetic_atom": -0.1}, {"order": "spins opposed in none of the Gd–Gd pairs at 4.38 Å, all at 5.81 Å and half at 6.19 Å", "energy_meV_per_magnetic_atom": 0.0}, {"order": "spins opposed in none of the Gd–Gd pairs at 4.38 Å, none at 5.81 Å and half at 6.19 Å", "energy_meV_per_magnetic_atom": 0.0}, {"order": "parallel spins", "energy_meV_per_magnetic_atom": 0}, {"order": "spins opposed in all of the Gd–Gd pairs at 4.38 Å, none at 5.81 Å and none at 6.19 Å", "energy_meV_per_magnetic_atom": 0.0}]}, "ground_state": {"method": "r²SCAN+rVV10", "program": "dft", "energy_above_hull_meV_per_atom": 17}, "notes_on_the_results": {"notes": ["By their coarse meshes of k-points, the list's energies can be several meV off.", "The lowest orders that were compared lie within 1 meV per magnetic atom of each other, so in this method the crystal would order only below about 10 K, if at all, unless other pairs of spins couple more strongly.", "The magnetic order is undecided, since the lowest states are too close to rank with confidence. One of them has opposed spins and no net moment, and the values are for another.", "This is the lowest state found from 14 collinear starts. The list's distances and energies, per Gd, are from rougher runs with fewer k-points, on the structure relaxed from parallel spins. The differences below zero are too small for those runs to tell, and the lowest had no final run. The list leaves out further states, from 0.0 up."]}}